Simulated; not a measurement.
{"formula": "YCuIn4", "space_group": "Cmcm", "property": "Bader charges", "method": {"name": "r²SCAN, with Bader's analysis of the density", "program": "our DFT code", "known_error": "In our tests on over 100 crystals, our DFT code's and VASP's mean charges of an element differed by 0.01 e in the median, and by about 0.3 e at most, in perchlorates, where our DFT code's match a calculation with all the electrons."}, "notes": ["Sites are numbered by element in the order of the structure's list, and are given only where an element's atoms differ by 0.05 e or more.", "A Bader charge is not an oxidation state: in a salt it's usually smaller, and in an alloy it also counts how the atoms share the space.", "Our own script averages the atoms' charges, and gives any maximum of the density on a bond between two like atoms of a non-metal or metalloid to those atoms.", "Electrons between the atoms, as in an electride, count as an atom's unless the density has a maximum there."], "values": {"mean_charges_e": {"Y": 1.57, "Cu": -0.53, "In": -0.26}, "charges_of_unlike_sites_e": {"In1": -0.37, "In2": -0.25, "In3": -0.21}, "mean_basin_volumes_Å3": {"Y": 18.4, "Cu": 16.8, "In": 25.0}}, "structure": {"cell": {"a": 4.385, "b": 16.758, "c": 7.35}, "sites": [["Y", "4c", 0, 0.3828, 0.25], ["Cu", "4c", 0, 0.7291, 0.25], ["In", "4a", 0, 0, 0], ["In", "4c", 0, 0.5716, 0.25], ["In", "8f", 0, 0.1845, 0.0469]], "relaxed_in": "r²SCAN", "starting_structure": "a calculated one from the Alexandria database"}, "ground_state": {"method": "r²SCAN", "program": "our DFT code", "energy_above_hull_meV_per_atom": 60, "magnetic_order": "none"}, "run_times": {"this_property": ["Our DFT code, r²SCAN single point with Bader charges (12 atoms, 360 k-points): 18 s on 16 vCPUs (AMD EPYC)."]}}